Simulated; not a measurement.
{"formula": "K5Pb3As3", "space_group": "Pnma", "property": "electric field gradients and quadrupole couplings", "method": {"name": "r²SCAN+rVV10", "program": "dft", "known_error": "In our tests on 74 crystals, 83 quadrupole couplings of various elements lay typically 10% from the measured ones, and within 25% four times in five, though small ones can be far off."}, "notes": ["The gradients are for atoms at rest. Vzz is the tensor's principal value of largest size. A coupling is the size of eQVzz/h, for the isotope's tabulated quadrupole moment Q (Stone, IAEA, INDC(NDS)-0833, 2021). A site's number counts its element's sites in the structure's order.", "Spin–orbit coupling is left out, which can move the gradients at and beside Pb. In our tests it moved some heavy elements' by next to nothing, and Bi's in Bi₂Se₃ by over half.", "We haven't compared a gradient at Pb1 and Pb2 with measurement, so the known error doesn't cover it.", "The remaining notes are on the crystal's structure and ground state.", "Without spin–orbit coupling, the gap in r²SCAN+rVV10 of a compound of Pb, Bi or Po can be far wider than the real one, as it is in PbTe and Bi₂Te₃.", "With spin–orbit coupling a gap in r²SCAN+rVV10 is usually too narrow, so it needn't be nearer the real one than the gap without."], "caution": "Some of these results are doubtful; see the notes after them.", "structure": {"cell": {"a": 19.435, "b": 12.049, "c": 6.548}, "sites": [["K", "4a", 0, 0, 0], ["K", "4c", 0.1025, 0.25, 0.0469], ["K", "4c", 0.3788, 0.25, 0.2382], ["K", "8d", 0.1784, 0.5465, 0.269], ["Pb", "4c", 0.1951, 0.25, 0.5593], ["Pb", "8d", 0.0447, 0.1169, 0.5186], ["As", "4c", 0.4562, 0.25, 0.741], ["As", "8d", 0.153, 0.0513, 0.7639]], "relaxed_in": "r²SCAN+rVV10", "starting_structure": "a calculated one from the Materials Project"}, "values": {"sites": {"K1": {"Vzz_1e21_V_per_m2": 2.57, "asymmetry": 0.9, "isotope": "39K", "quadrupole_coupling_size_MHz": 3.74, "highest_NQR_line_MHz": 2.11}, "K2": {"Vzz_1e21_V_per_m2": -1.46, "asymmetry": 0.88, "isotope": "39K", "quadrupole_coupling_size_MHz": 2.13, "highest_NQR_line_MHz": 1.19}, "K3": {"Vzz_1e21_V_per_m2": 1.3, "asymmetry": 0.47, "isotope": "39K", "quadrupole_coupling_size_MHz": 1.9, "highest_NQR_line_MHz": 0.983}, "K4": {"Vzz_1e21_V_per_m2": 1.57, "asymmetry": 0.51, "isotope": "39K", "quadrupole_coupling_size_MHz": 2.29, "highest_NQR_line_MHz": 1.19}, "Pb1": {"Vzz_1e21_V_per_m2": 12.8, "asymmetry": 0.98}, "Pb2": {"Vzz_1e21_V_per_m2": -26.1, "asymmetry": 0.45}, "As1": {"Vzz_1e21_V_per_m2": -19.2, "asymmetry": 0.4, "Vzz_axis": "at 87° to its shortest bond (to Pb)", "isotope": "75As", "quadrupole_coupling_size_MHz": 144, "highest_NQR_line_MHz": 74.0}, "As2": {"Vzz_1e21_V_per_m2": -20.3, "asymmetry": 0.22, "Vzz_axis": "at 88° to its shortest bond (to Pb)", "isotope": "75As", "quadrupole_coupling_size_MHz": 153, "highest_NQR_line_MHz": 77.1}}}, "ground_state": {"method": "r²SCAN+rVV10", "program": "dft", "energy_above_hull_meV_per_atom": 0, "magnetic_order": "none"}, "notes_on_the_results": {"notes": ["By Löwdin's projections, As1's p orbital along the axis of Vzz holds 1.68 electrons, and the two across it 1.24 each on average; As2's p orbital along the axis of Vzz holds 1.67 electrons, and the two across it 1.23 each on average. These counts move charge from anions to cations, so they compare only between sites with like neighbours, and to about 0.03 electron. In our tests such counts followed large changes of a gradient, but not always those of about 10%.", "Where the asymmetry is near 1, Vzz's sign and axis say little.", "The remaining notes are on the crystal's structure and ground state.", "The ground state's band edges weren't searched for again with spin–orbit coupling, so its gap with that may be too wide."]}, "run_times": {"this_property": ["r²SCAN+rVV10 single point with electric field gradients (44 atoms, 30 k-points): 48 s on 16 vCPUs (AMD EPYC).", "r²SCAN+rVV10 single point (44 atoms, 30 k-points): 75 s on 16 vCPUs (AMD EPYC).", "Together these used 33 vCPU-minutes."]}}